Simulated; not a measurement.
{"formula": "CoRhAsO6", "space_group": "P-31c", "property": "orbital make-up of the electronic states", "method": {"name": "r²SCAN+U (U = 2.3 eV on Co), with Löwdin's projections of the states", "program": "our DFT code", "known_error": "In our tests on eleven compounds of Cr to Ni, VASP's U, which acts on other orbitals than our DFT code's, gave the d states 1 to 9 points more of the valence edge, in one made the lowest empty state another band's, and moved the d states' centre up by up to 0.4 eV and the anion's p down by up to 0.6 in the five where those were compared, while another choice of orbitals often changes a share by 10 to 60% of itself."}, "notes": ["Our DFT code projects the states on free atoms' orbitals, made orthogonal by Löwdin's method, and our own script averages over energy, so counts and shares are approximate.", "A shell's centre is the mean energy of the middle 80% of its filled states, over all its element's atoms, and its marks are the means around their 10% and 90% points. Its count includes its share of the bonds, so a formally empty shell has one too.", "What a shell has below the lowest energy that is counted, as in the 2s bands of N, O and F, is left out, so its count can be short.", "Energies are from the Fermi level, and states are counted down to −12 eV, or −17 for As 4s. A shell may have gaps between its marks, so its centre is a mean and needn't be a level. Weight in a distant band can pull a mark far out, and the centre too.", "The U lowers the filled states of the shell that it acts on and raises the empty ones, so these figures depend on its size.", "Densities of states are of both spins, and are converged to about 5%, except beside narrow peaks and in dips. Those at the Fermi level are averaged over about 0.1 eV, so beside a steep edge they take in its tail.", "The rest of the states lies in shells that aren't named, such as most elements' outer s, or in no orbital, as between the atoms. Most metals' empty p shells aren't projected on, so their neighbours' counts and shares take in part of that weight.", "The remaining notes are on the crystal's structure and ground state.", "r²SCAN+U can choose the wrong magnetic order, or give one to a crystal that really has none."], "caution": "The crystal's structure or ground state is in some doubt; see the notes after the results.", "structure": {"cell": {"a": 4.949, "c": 8.677}, "sites": [["Co", "2b", 0, 0, 0], ["Rh", "2c", "1/3", "2/3", 0.25], ["As", "2d", "2/3", "1/3", 0.25], ["O", "12i", 0.0184, 0.3606, 0.6342]], "relaxed_in": "r²SCAN+U (U = 2.3 eV on Co)", "starting_structure": "a calculated one from the Alexandria database"}, "values": {"filled_shells": {"Co 3d": {"electrons_per_atom": 7.1, "centre_eV": -3.16, "lower_mark_eV": -5.8, "upper_mark_eV": -0.8}, "Rh 4d": {"electrons_per_atom": 6.8, "centre_eV": -3.66, "lower_mark_eV": -7.1, "upper_mark_eV": -0.5}, "As 4s": {"electrons_per_atom": 0.7, "centre_eV": -9.9, "lower_mark_eV": -10.5, "upper_mark_eV": -4.7}, "As 4p": {"electrons_per_atom": 1.1, "centre_eV": -6.42, "lower_mark_eV": -7.6, "upper_mark_eV": -3.1}, "O 2p": {"electrons_per_atom": 4.9, "centre_eV": -3.82, "lower_mark_eV": -7.1, "upper_mark_eV": -1.2}}, "states_at_the_fermi_level_per_eV_per_atom": 0.044, "mean_states_per_eV_per_atom_in_ranges_from_the_fermi_level": {"−1.5 to 0 eV": 0.59, "−0.3 to 0 eV": null, "0 to 0.3 eV": 0.3, "0 to 1.5 eV": 0.15}, "shares_at_the_fermi_level_percent": {"O 2p": 50, "Rh 4d": 39, "Co 3d": 8, "As 4s": 1, "As 4p": 1, "the rest": 2}, "states_at_the_fermi_level_per_eV_per_atom_of_its_element": {"Co 3d": 0.03, "Rh 4d": 0.16, "As 4s": 0.004, "As 4p": 0.002, "O 2p": 0.033}}, "ground_state": {"method": "r²SCAN+U", "program": "our DFT code", "energy_above_hull_meV_per_atom": 78, "magnetic_order": "ferromagnetic", "kind_of_order_is_decided_in_this_method": false}, "notes_on_the_results": {"notes": ["No mean is given from −0.3 to 0 eV, since so many states lie near the range's far end that the table's steps of 0.05 eV, with a slight error in the Fermi level, could change it by over a tenth.", "Within 1.5 eV of the Fermi level the density of states, per eV and atom and averaged over about 0.1 eV, is highest (0.92) at −0.65 eV. Within 1.5 eV of the Fermi level it is lowest (0.000) at the upper end of that range.", "The remaining notes are on the crystal's structure and ground state.", "The magnetic order is undecided, since the lowest states are too close to rank with confidence.", "The Co and Rh ions lie on a symmetry axis and, by a rough count from the net moment, may have their d level partly filled, and no run started from a Jahn–Teller distortion that alternates from ion to ion. So r²SCAN+U could have missed a gap that needs such a distortion, or an order of the orbitals or charges.", "The electrons with a U may settle in several states, and this is the lowest that a search found in this cell.", "The crystal comes out as a metal with its U, which suits insulators: a U favours moments, and an order of charges or orbitals that would open a gap can be missed.", "The ground state leaves out spin–orbit coupling, which is strong on Rh, and can change or remove the moments, and with them the order and any gap."]}, "run_times": {"this_property": ["Our DFT code, r²SCAN+U single point with density of states (18 atoms, 256 k-points, 1,800-point k-mesh for the density of states, spin-polarised): 42 s on 16 vCPUs (AMD EPYC)."]}}